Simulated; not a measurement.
{"formula": "Na3Cd2IrO6", "space_group": "C2/m", "property": "electric field gradients and quadrupole couplings", "method": {"name": "r²SCAN", "program": "dft", "known_error": "These runs use the DFT code's usual PAW data, as the ground state did."}, "notes": ["The gradients are for atoms at rest. Vzz is the tensor's principal value of largest size. A coupling is the size of eQVzz/h, for the isotope's tabulated quadrupole moment Q (Stone, IAEA, INDC(NDS)-0833, 2021). A site's number counts its element's sites in the structure's order.", "Spin–orbit coupling is left out, which can move the gradients at and beside Ir. In our tests it moved some heavy elements' by next to nothing, and Bi's in Bi₂Se₃ by over half.", "The gradients are those of the magnetic state, whose order, uneven filling of the orbitals or slight distortion can give a site a gradient or an asymmetry that the structure's symmetry forbids. Where it makes a site's atoms differ, the largest is given. An NQR line leaves out the hyperfine field of that order, which would split it.", "The gradient at Ir depends on how its open d shell is filled, which spin–orbit coupling, left out here, can change. In our tests on four salts of Fe with nearly degenerate d orbitals, the splittings were mostly 1.6 to 3 times too large.", "The remaining notes are on the crystal's structure and ground state.", "Without a U, r²SCAN can turn an insulating oxide or halide with moments into a metal.", "The magnetic orders were compared without spin–orbit coupling, which is strong on Ir, and can change which is lowest.", "r²SCAN can give a metal moments that are too large, or that the real one lacks, and can choose the wrong order."], "caution": "The crystal's structure or ground state is in some doubt; see the notes after the results.", "structure": {"cell": {"a": 5.685, "b": 9.835, "c": 5.648, "beta": 110.46}, "sites": [["Na", "2a", 0, 0, 0], ["Na", "4g", 0, 0.3322, 0], ["Cd", "4h", 0, 0.1685, 0.5], ["Ir", "2d", 0, 0.5, 0.5], ["O", "4i", 0.2833, 0, 0.7046], ["O", "8j", 0.2168, 0.3535, 0.7172]], "relaxed_in": "r²SCAN", "starting_structure": "a measured one from the Crystallography Open Database"}, "values": {"sites": {"Na1": {"Vzz_1e21_V_per_m2": 2.18, "asymmetry": 0.66, "isotope": "23Na", "quadrupole_coupling_size_MHz": 5.48, "highest_NQR_line_MHz": 2.93}, "Na2": {"Vzz_1e21_V_per_m2": -1.13, "asymmetry": 0.25, "isotope": "23Na", "quadrupole_coupling_size_MHz": 2.84, "highest_NQR_line_MHz": 1.44}, "Cd": {"Vzz_1e21_V_per_m2": 6.59, "asymmetry": 0.36}, "Ir": {"Vzz_1e21_V_per_m2": 14.6, "asymmetry": 0.06, "Vzz_axis": "towards a neighbouring O", "isotope": "191Ir", "quadrupole_coupling_size_MHz": 288, "highest_NQR_line_MHz": 144}, "O1": {"Vzz_1e21_V_per_m2": 6.21, "asymmetry": 0.21, "isotope": "17O", "quadrupole_coupling_size_MHz": 3.84, "highest_NQR_line_MHz": 1.14}, "O2": {"Vzz_1e21_V_per_m2": 7.36, "asymmetry": 0.16, "isotope": "17O", "quadrupole_coupling_size_MHz": 4.55, "highest_NQR_line_MHz": 1.36}}}, "ground_state": {"method": "r²SCAN", "program": "dft", "energy_above_hull_meV_per_atom": 17, "magnetic_order": "antiferromagnetic"}, "notes_on_the_results": {"notes": ["By Löwdin's projections in the DFT code, Ir's d orbitals hold 6.76 electrons, and dxy + dx²−y² − (dxz + dyz)/2 − dz² is +0.30, with z along the axis of Vzz. These counts move charge from anions to cations, so they compare only between sites with like neighbours, and to about 0.03 electron. A positive imbalance makes Vzz more positive, but uneven p orbitals, which aren't counted, often outweigh it.", "The gradient at Ir is less sure than the known error says.", "At Na1, Na2, Cd, O1 and O2, a coarser mesh of k-points may change the gradient by up to a quarter, or by 0.04 × 10²¹ V/m² where it is small.", "The remaining notes are on the crystal's structure and ground state.", "Spin–orbit coupling takes the ground state's density of states at the Fermi level from 0.08 to 0.14 per eV per atom.", "By the formula's charges, its Ir has four 5d electrons, and in an octahedron spin–orbit coupling usually leaves such an ion with no moment (J = 0). So the real crystal may well have no moments on Ir, and no order of them. In our tests K₂OsBr₆ and Ba₂YIrO₆ kept their moments even with the coupling, though both are really non-magnetic (Warzanowski et al., doi:10.1103/PhysRevB.108.125120, 2023; and Hammerath et al., arXiv:1707.06027, 2017)."]}, "run_times": {"this_property": ["r²SCAN single point with electric field gradients (24 atoms, 726 k-points, spin-polarised): 2.5 min on 16 vCPUs (Intel Xeon).", "r²SCAN single point with electric field gradients on a coarser k-mesh as a check (24 atoms, 300 k-points, spin-polarised): 58 s on 16 vCPUs (Intel Xeon).", "r²SCAN single point (24 atoms, 400 k-points, spin-polarised): 1.7 min on 16 vCPUs (AMD EPYC).", "Together these used 83 vCPU-minutes."]}}